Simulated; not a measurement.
{"film": "amorphous In–Ga–Zn oxide (In:Ga:Zn = 3:1:2)", "defect": "one added H", "series": "Added H atoms in amorphous In–Ga–Zn oxide (In:Ga:Zn = 3:1:2), from site to site", "method": "Plane-wave PAW DFT in our DFT code, at the one k-point (¼, ¼, ¼) and at the film's own fixed lattice. r²SCAN found the structures, with the middle of a smooth cutoff at 330 eV in the searches and then at 540 eV. HSE06, DD-PBE0 and HISS are single points at those structures, at 510 eV. DD-PBE0 has 1/ε∞ = 0.26 of exact exchange, by the film's calculated ε∞, and HISS is a double range-separated hybrid. An even number of electrons was relaxed without spin, and then tested for a lower magnetic state in r²SCAN, but in the hybrids only at saddles with a narrow gap. \"HSE06, relaxed\" is no single point, but has each structure converged again in HSE06. At each charge DFT relaxed starting structures about the site, and for a full shell that stayed there a learned potential proposed more. The lowest form at the site was taken, which needn't be the lowest in the cell. Where hops were searched, it then settled, step by step, into any lower minimum that it reaches with its electrons kept, either over less than 0.2 eV or, if that minimum is no hop away, by a way no higher than its lowest hop. Values are for the settled form unless they say otherwise. H was searched throughout one sphere, of radius 3.5 Å about an O, so its forms lie at different places. At +1 it's a hydroxyl. At −1 it was searched as H⁻ on metal, and separately as a hydroxyl beside two electrons that metals trap within 4.2 Å of the H, and a level takes the lower of those in each method unless it says otherwise. That second search mostly began by drawing two metals together as the O between them made way. It had no learned potential, hops or settling, so how fast its form arises is unknown, and charge 0 wasn't started from it. A formation energy has the Fermi level at the conduction edge, counts O from ½O₂ and H from ½H₂ at rest, and has Kumagai and Oba's correction for a charge's images. A level (q/q′) is the Fermi level at which those charges tie. Levels are counted from the same method's conduction edge in the perfect cell, with its atoms at rest, so a negative one is in the gap and a positive one in the band. That edge is at Γ, from a 2×2×2 mesh. Electrons that spread over more than a quarter of the atoms are the band's, and give no value. Atoms' shares and charges, lengths and harmonic wavenumbers are r²SCAN's. A free energy adds the ideal gas and three modes for each atom that comes or goes, and no other change in the film's vibrations or edges. To see whether the glass itself had relaxed, each full shell's form was undone, with any missing O put back in the best of up to 25 holes. A form one hop away wasn't, and may include such a gain. It's the end of one of the lowest few hops, and others may end lower. In, Ga and Zn count as bonded to O within 2.65, 2.35 and 2.5 Å, and to H within 2.45, 2.2 and 2.25. A bond to O is broken or made if it passes that by 0.15 Å on both sides. Coordinates are in Å from the O, the vacant site, the H or the middle of two H.", "film's_making": "The film is modelled by 7 cubic, periodic and stoichiometric cells of 168 atoms, with no surface and no hydrogen of their own. A learned potential cooled each from a melt, at 10 K/ps from 1,900 to 700 K, at no pressure. 1 more of this film's cells was dropped for beginning to crystallise. r²SCAN relaxed the cells to zero pressure, though a cube keeps a shear stress of about 1 GPa, and aged them: it put a vacancy (neutral, and +2) or a proton at each O, or a hydride beside each metal atom, relaxed, undid that and relaxed again, and kept any form that was over 0.04 eV lower with no O–O or metal–metal bond. A wider search can still find lower ones. A sputtered or ALD film isn't made so, and its structure may differ.", "known_errors": "At 34 sites r²SCAN's search was repeated with twice the effort and another seed. Of their 60 forms, 49 kept their energy within 0.05 eV. Seven came out lower, by up to 0.4 eV (about 30% of r²SCAN's gap), and four higher, by up to 0.75. Forms in five compositions were relaxed again in cells eight times as large, in r²SCAN at the lower cutoff and with no new search. Some bare vacancies then gave their electrons to the band, and fell by 0.4 to 1.5 eV (30% of r²SCAN's gap or more), so the small cell can hold forms that a film wouldn't. They were all three neutral ones whose filled level lay within 0.3 eV of the conduction edge, three of 13 from there to 0.7, and seven of nine at +1 within 0.6, but none of 13 deeper forms. With electrons kept at the defect, 39 levels moved by 0.05 eV (root mean square; 4% of that gap), and 81 formation energies by 0.06, but 20 others, in which more than five atoms move over 0.5 Å, by 0.18 (15%). At the same structures, 16 r²SCAN levels differed in VASP by 0.04 eV, and 40 formation energies by 0.07 (root mean squares; 3 and 5% of the gap). From each method's conduction edge, 29 levels lay on average 0.57 eV higher in r²SCAN than in the RPA with G₀W₀'s edge, and 0.40 higher in HSE06 (19 and 14% of G₀W₀'s gap). DD-PBE0's and HISS's differed from the RPA's by 2 and 5% of it (root mean squares), though their gaps are 17% wider. Those tests were made before the hydroxyl was searched at −1. With about twice the starts its energy stayed within 0.05 eV at 17 of 24 sites, fell at six, by up to 0.3 eV (about 25% of r²SCAN's gap), and rose at one, by 0.4. A site then also starts from the whole cell's other minima, which lowered about one in eight, by a median of 0.3 eV and up to 1.2. Others may be missed by as much. In cells eight times as large, 20 forms with two electrons trapped beside one H were relaxed again too. Five of the nine whose filled level lay over r²SCAN's conduction edge or within 0.3 eV of it gave them to the band, but none of 11 deeper ones. With their electrons kept, their levels moved by 0.05 eV (root mean square; 3% of r²SCAN's gap). With the hydroxyl, 13 r²SCAN levels differed in VASP by 0.02 eV (2% of the gap), and 11 lay on average 0.57 eV over the RPA's, HSE06's 0.36 over, DD-PBE0's 0.04 under and HISS's 0.06 over (19, 12, 1 and 2% of G₀W₀'s gap). The correction for images puts its whole charge at the H, which by a model of two point charges lowers its level by about 0.02 eV.", "lab_check": "We found no measured thermodynamic level or formation energy of this defect in an amorphous film, so those and their trends with composition are unchecked. r²SCAN and HSE06 make H a shallow donor in crystalline ZnO, In₂O₃ and β-Ga₂O₃, as H or muonium is observed to be, while DD-PBE0 and HISS put its (+1/−1) level 0.3 eV under β-Ga₂O₃'s conduction edge. In dense amorphous InGaZnO₄ each method makes the lowest H⁺ stabler than the lowest H⁻ up to the conduction edge, in all eight cells, and in HSE06 no neutral atom was stable at any of 58 sites, as measured carriers and muons imply. A hydroxyl beside two trapped electrons, which was searched after that check, is stabler than the cell's lowest H⁺ at the edge in one of them in DD-PBE0 and HISS, and in none in r²SCAN or HSE06. With no bar set, H⁻'s filled level there (at the 50 or so sites where it stood out from the valence band) was on average 27% shallower in HSE06 than a measured state that grows with H but may be OH's, and 3 to 6% deeper in HISS and DD-PBE0. Five of hydrogen's harmonic wavenumbers in crystalline ZnO and In₂O₃ were 5.3% from measured ones in r²SCAN (root mean square, with the stretches' anharmonicity taken out), which just misses our bar of 5%. HSE06's gap of amorphous InGaZnO₄ is 21% under measured ones, and DD-PBE0's and HISS's are 8 to 9% over.", "cell": {"atoms": "In36 Ga12 Zn24 O96", "side_Å": 12.89, "film's_density_g/cm³": 6.19}, "site": "cell 7, site 112, an O that was chosen at random, apart from its cell's others", "cell's_gap_eV": {"r²SCAN": 1.17, "HSE06": 2.23, "DD-PBE0": 3.02, "HISS": 3.18, "HSE06, relaxed": 2.19}, "calculated_static_permittivity_in_the_correction": 13.9, "charges": [{"charge": "+1", "starting_structures": "56, of which 4 went to another place or bonding", "hydrogen_is": "a hydroxyl", "hydrogen": [{"nearest_O_Å": 1.005, "next_O_Å": 1.62, "between_those_O_Å": 2.59, "nearest_O's_metals": "In at 2.08 Å (6 O), In at 2.13 Å (6 O), Zn at 2.15 Å (5 O)", "Bader_charge_e": 0.63}], "from_the_chosen_site_Å": 1.88, "film's_change": {"furthest_move": "Ga by 0.64 Å", "move_over_0.5_Å": "1 Ga", "bonds_broken": "3 In–O and 1 Zn–O", "bonds_made": "1 Zn–O"}, "atoms_within_3.5_Å_xyz": "H 0.00 0.00 0.00; O 0.05 0.06 1.00; O 0.21 -0.51 -1.52; O -2.24 1.05 -0.25; In 2.10 0.63 1.19; Ga -0.07 -2.32 -0.93; O 1.49 2.06 -0.41; In -1.52 1.17 1.81; In -1.81 -0.13 -2.04; Zn 0.14 -1.75 2.15; O -1.89 -2.00 -0.61; O 0.81 -2.76 0.59; O 2.87 -0.82 -0.37; O 1.86 -0.97 2.61; In 0.82 2.21 -2.45; In 2.10 -1.02 -2.51; O -1.64 -1.04 2.86", "H's_wavenumbers_cm⁻¹": [2920, 1137, 1047], "formation_energy_eV": {"r²SCAN": -1.4, "HSE06": -1.3, "DD-PBE0": -0.97, "HISS": -1.04, "HSE06, relaxed": -1.21}, "of_which_the_images'_correction_in_r²SCAN_eV": 0.08, "to_add_for_a_free_energy_eV": {"for its H, against 0.05 bar of H₂": {"100 °C": 0.43, "250 °C": 0.56}}}, {"charge": "0", "searched_without": "any start from the hydroxyl beside trapped electrons, which with one electron may be a form too, and the lowest", "starting_structures": "2, of which 2 gave electrons to the conduction band", "no_form": "r²SCAN found none here, and the hybrids weren't tried."}, {"charge": "−1", "searched_as": "H⁻ on metal", "starting_structures": "45, of which 9 went to another place or bonding and 11 gave electrons to the conduction band", "hydrogen_is": "H on metal", "hydrogen": [{"nearest_O_Å": 2.41, "its_metals": "Zn at 1.70 Å (3 O), In at 1.91 Å (5 O), In at 2.18 Å (5 O)", "Bader_charge_e": -0.48}], "from_the_chosen_site_Å": 3.56, "film's_change": {"furthest_move": "O by 1.20 Å", "move_over_0.5_Å": "4 O, 1 Zn and 1 In", "bonds_broken": "3 In–O and 3 Zn–O", "bonds_made": "1 In–O and 2 Zn–O"}, "atoms_within_3.5_Å_xyz": "H 0.00 0.00 0.00; Zn -1.62 -0.51 0.10; In 1.06 -1.32 -0.89; In 1.10 0.71 1.74; O 0.48 2.29 0.59; O -1.16 -1.50 -1.59; O 1.90 -1.27 1.13; O 2.53 0.60 -0.69; In 1.10 2.15 -1.44; O -0.47 -0.12 2.84; O -2.68 1.07 0.20; O 0.45 0.59 -2.88; O -1.97 -2.15 1.01; In -1.50 2.87 0.24", "H's_wavenumbers_cm⁻¹": [1425, 1220, 699], "highest_filled_Kohn–Sham_level_with_over_8%_on_H,_where_near_or_over_the_valence_edge_eV": {"r²SCAN": -1.07, "HSE06": -2.02, "DD-PBE0": -2.79, "HISS": -2.88, "HSE06, relaxed": -2.04}, "formation_energy_eV": {"r²SCAN": 1.98, "HSE06": 1.77, "DD-PBE0": 1.41, "HISS": 1.28, "HSE06, relaxed": 1.76}, "of_which_the_images'_correction_in_r²SCAN_eV": 0.08}, {"charge": "−1", "searched_as": "a hydroxyl beside two trapped electrons", "starting_structures": "95, of which 75 gave electrons to the conduction band, 6 went to another place or bonding and 6 trapped their charge elsewhere in the film. The structure given was relaxed from a minimum of another search in this cell", "hydrogen_is": "a hydroxyl", "hydrogen": [{"nearest_O_Å": 0.975, "next_O_Å": 2.08, "between_those_O_Å": 3.03, "nearest_O's_metals": "In at 2.14 Å (5 O), Ga at 2.20 Å (5 O)", "Bader_charge_e": 0.57}], "trapped_electrons": {"of_the_highest_filled_level": "Ga with 3 O has 25% (and gains 0.83 e), Zn with 3 O has 14% (and gains 0.31 e)", "closest_of_those_metals": "Ga–Zn at 2.47 Å, against 3.27 in the perfect film"}, "from_the_chosen_site_Å": 3.42, "film's_change": {"furthest_move": "O by 1.61 Å", "move_over_0.5_Å": "5 O and 2 Zn", "bonds_broken": "1 In–O, 1 Ga–O and 4 Zn–O", "bonds_made": "2 Zn–O"}, "atoms_within_3.5_Å_xyz": "H 0.00 0.00 0.00; O -0.79 0.31 -0.47; O 1.95 -0.46 0.53; Zn 0.91 -2.21 0.26; In -0.04 2.02 -1.51; Zn 0.56 0.62 2.44; O 0.67 2.23 1.18; Ga -1.84 1.63 0.94; O -1.37 0.39 2.24; O 0.10 -1.82 2.01; Ga -1.91 -1.65 -1.40; O -0.61 -2.83 -0.72; O 2.05 1.63 -1.64; In -1.99 -1.70 2.08; In 3.07 -0.60 -1.21; O -2.99 -1.53 0.21; O -1.75 2.84 -0.51", "H's_wavenumbers_cm⁻¹": [3556, 904, 806], "trapped_electrons'_Kohn–Sham_level_eV": {"r²SCAN": 0.08, "HSE06": -0.44, "DD-PBE0": -1.16, "HISS": -0.93, "HSE06, relaxed": -0.55}, "formation_energy_eV": {"r²SCAN": 1.55, "HSE06": 1.49, "DD-PBE0": 1.15, "HISS": 1.22, "HSE06, relaxed": 1.46}, "of_which_the_images'_correction_in_r²SCAN_eV": 0.12, "relaxed_at_+1,_in_r²SCAN_at_the_lower_cutoff": {"over_the_form_given_at_+1_eV": 0.73, "film's_furthest_atom_from_its_first_place_Å": 1.22}}], "level_(+1/−1)_from_the_conduction_edge_eV": {"r²SCAN": 1.48, "HSE06": 1.39, "DD-PBE0": 1.06, "HISS": 1.13, "HSE06, relaxed": 1.34}, "that_level_with_each_form_at_−1_eV": {"searched as H⁻ on metal": {"r²SCAN": 1.69, "HSE06": 1.53, "DD-PBE0": 1.19, "HISS": 1.16, "HSE06, relaxed": 1.48}, "searched as a hydroxyl beside two trapped electrons": {"r²SCAN": 1.48, "HSE06": 1.39, "DD-PBE0": 1.06, "HISS": 1.13, "HSE06, relaxed": 1.34}}, "stable_charge_at_the_conduction_edge,_before_any_hop": {"r²SCAN": "+1", "HSE06": "+1", "DD-PBE0": "+1", "HISS": "+1", "HSE06, relaxed": "+1"}, "those_methods_agree_on_it": true, "notes": ["In the first form at −1, it settled outside the places or the bonding that were searched, and the values are for where it went.", "In the second form at −1, in r²SCAN, the highest filled level lies over the conduction edge or within 0.3 eV of it, so in a larger cell the band may take its electrons.", "In the second form at −1, the film doesn't go back once the defect is undone, but in r²SCAN stays 0.69 eV over where it began."], "note_on_the_runs": "A run of rough relaxations has up to four, with the time of all and the steps of the longest.", "run_times": ["rough r²SCAN relaxations of a search, in our DFT code, 33 runs (168 to 169 atoms): 68 to 698 s each on 8 vCPUs (AMD EPYC, Intel Xeon).", "relaxations with a learned potential, and not DFT, 2 runs (169 atoms): 3 to 5 s each on one shared H100.", "r²SCAN relaxation and single point, in our DFT code, 4 runs (168 to 169 atoms): 197 to 264 s each on 8 vCPUs (AMD EPYC, Intel Xeon).", "single points in HSE06, DD-PBE0, HISS, with the search for lower states, in our DFT code, 3 runs (168 to 169 atoms): 38 to 56 s each on one H200.", "HSE06 relaxation and single point, in our DFT code, 2 runs (169 atoms): 24 to 26 s each on one H100.", "r²SCAN force constants by finite differences, in our DFT code, 3 runs (169 atoms): 237 to 506 s each on 8 vCPUs (AMD EPYC).", "HSE06 relaxation and single point, in our DFT code, 2 runs (168 to 169 atoms): 22 to 31 s each on one H200.", "the molecule H₂ in each method, in our DFT code (2 atoms): 46 s on one H200.", "rough r²SCAN relaxations of a search, in our DFT code, 27 runs (168 to 169 atoms): 106 to 2,822 s each on 4 vCPUs (AMD EPYC, Intel Xeon).", "single points in HSE06, DD-PBE0, HISS, with the search for lower states, in our DFT code (169 atoms): 58 s on one H100.", "r²SCAN relaxation and single point, in our DFT code (168 atoms): 12 s on one H200.", "single points in r²SCAN, HSE06, DD-PBE0, HISS, with the search for lower states, in our DFT code (168 atoms): 132 s on one H200.", "single points in HSE06, with the search for lower states, in our DFT code (168 atoms): 43 s on one H200."]}